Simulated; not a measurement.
{"formula": "NaLaTi2O6", "space_group": "R3", "property": "effective masses", "method": {"name": "r²SCAN without spin–orbit coupling or phonons, as the bare bands' conductivity masses, averaged over each edge's carriers at 300 K", "program": "The DFT code and BoltzTraP2 26.3.1", "known_error": "In our tests against HSE06 with spin–orbit coupling, r²SCAN's mean masses were 8% off for the electrons of 12 semiconductors and 13% off for the holes of nine, which were mostly too light."}, "notes": ["A carrier's mass is the harmonic mean over directions.", "The distance to the next band is the least at one k-point, among the states within 0.1 eV of the edge.", "Coordinates of k are in the reciprocal axes of the conventional cell.", "The remaining notes are on the crystal's structure and ground state.", "The gap in r²SCAN is typically 20 to 30% too narrow, by our tests."], "values": {"electron_mass_mₑ": 1.2, "electron_masses_by_direction_mₑ": {"in the ab plane": 1.2, "along c": 1.0}, "electron_density_of_states_mass_mₑ": 3.1, "effective_density_of_conduction_states_at_300_K_per_cm3": 1.3e+20, "conduction_bottom_at": "Γ", "distance_to_the_next_conduction_band_eV": 0.0, "hole_mass_mₑ": 2.6, "hole_masses_by_direction_mₑ": {"in the ab plane": 2.4, "along c": 3.2}, "hole_density_of_states_mass_mₑ": 6.8, "effective_density_of_valence_states_at_300_K_per_cm3": 4.5e+20, "valence_top_at": "zone-boundary point k = (0, 0.5, 1)", "distance_to_the_next_valence_band_eV": 0.01}, "structure": {"cell": {"a": 5.469, "c": 13.383}, "sites": [["Na", "3a", 0, 0, 0], ["La", "3a", 0, 0, 0.4973], ["Ti", "3a", 0, 0, 0.2474], ["Ti", "3a", 0, 0, 0.7461], ["O", "9b", 0.1118, 0.7779, 0.8221], ["O", "9b", 0.1138, 0.3342, 0.3221]], "relaxed_in": "r²SCAN", "starting_structure": "a calculated one, made by putting other elements into a structure from the Materials Project or the Crystallography Open Database and relaxing it with the learned potential PET-OMat"}, "ground_state": {"method": "r²SCAN", "program": "dft", "energy_above_hull_meV_per_atom": 23, "magnetic_order": "none"}, "notes_on_the_results": {"notes": ["Two bands meet at the conduction bottom, to within 5 meV.", "The remaining notes are on the crystal's structure and ground state.", "The crystal lies 23 meV per atom above another structure of this formula, one from our own calculations in space group Pmc2_1."]}, "run_times": {"this_property": ["r²SCAN single point with band energies, 2 runs (10 atoms, 98 k-points): 10 s (bands at 1 k-point) and 16 s (bands at 74 k-points) on 4 vCPUs (Intel Xeon).", "r²SCAN single point with band energies, 4 runs (10 atoms, 98 k-points): from 9 s (bands at 265 k-points) to 18 s (bands at 320 k-points) on 16 vCPUs, summing to 48 s.", "BoltzTraP2, band interpolation and Boltzmann transport (10 atoms, 9 bands, 608 irreducible k-points): 9 s on 4 vCPUs (Intel Xeon).", "Together these used 15 vCPU-minutes."]}}